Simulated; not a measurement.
{"step": "Cu(CH3)* + H* → Cu* + CH4*", "face": "η₂-CuAl(001)", "about": "Part of a network of reactions for the thermal atomic layer deposition of CuAl on itself. The slab was cut from the crystal at rev-vdW-DF2's lattice (a = 12.064, b = 4.085, c = 6.914 Å), and is 11.3 Å thick, with its lowest 70% of atoms held and Al and Cu outermost. That cell is monoclinic, with β = 124.9°. In rev-vdW-DF2 it had the lowest surface energy of 43 endings of 6 low-index faces that aren't polar, each in its smallest cell, at chemical potentials midway between those of the film's equilibria with its two neighbouring solids. In rev-vdW-DF2's tests of this slab with Cl, CO and an adatom, a finer k-mesh than the energies' moved an energy of adsorption by up to 0.02 eV (1.6%), a wider cell (where the site was the same) by 0.01 eV (1.1%), and more held layers by 0.05 eV (3.6%), where the percentages are of those energies' mean size. The film is taken to be this form of the crystal, though it may grow in another, or be amorphous.", "method": "Plane-wave PAW DFT in our DFT code. rev-vdW-DF2 made the structures and vibrations, from starts that learned potentials proposed, and r²SCAN+rVV10, optB88-vdW and RPBE are single points on those structures. optB88-vdW is close kin to rev-vdW-DF2, so their agreement shows little, and RPBE has no dispersion, so it binds large fragments too weakly. A star marks what is adsorbed. Each fragment is alone in its cell on a clean face, where a film that grows is crowded and rough. Energies are electronic, with no zero-point energy unless they say so. The slab is Al60Cu55, with its lowest 80 atoms held, in a cell of 1.23 nm² by 30 Å, with a dipole correction. Its k-mesh is 2×2 shifted for structures and 3×3 shifted for energies, which are extrapolated from a Gaussian smearing of 0.2 eV. Each energy had a search for lower electronic states. rev-vdW-DF2's also tested for a magnet, and the other methods have spin only where it found one. Wavenumbers are with the slab held still, so by the reduced mass the stretch of a bond to one of its atoms is too low, by up to about half where that atom is much the lighter. Reactants and products are each at their lowest found, and apart, from runs that aren't among those timed here. Atoms count as bonded within 1.22 times the sum of their covalent radii plus 0.1 Å, and hollows of different stacking aren't told apart.", "search": "The learned potential PET-MAD began 18 scans and 40 guesses with the bonds half made, and refined the lowest, which it also tried at 24 other places. Another learned potential climbed from 32 copies of the lowest tops. DFT tried 3 of the lowest paths, and a lower one may exist. Moves between sites and conformers are taken to be faster than the step. One calculator jumped between all these structures, which is the likely cause of any warning on its trajectory's energy.", "known_errors": ["Against 15 barriers of small molecules on Ru, Rh, Ir and NiAl, derived from measurements (three are those of functionals that match molecular beams, one of them RPBE), the mean absolute error was 0.41 eV (46% of the mean size) in rev-vdW-DF2, 0.50 (55%) in r²SCAN+rVV10, 0.35 (39%) in optB88-vdW and 0.16 (18%) in RPBE. On average rev-vdW-DF2 put the 7 from the gas 0.56 eV (77%) too low, the 5 splittings on the surface 0.29 eV (31%) too low and the 3 recombinations 0.28 eV (22%) too high. In rev-vdW-DF2, 29 differences between them of over 0.2 eV (0.87 on average) were 58% off, and 86% had the right sign. So rev-vdW-DF2 missed our pass mark (0.2 eV and 25%, with differences under 50% off and 85% right in sign). RPBE met it. Trends between faces are barely tested. No measured case had a halogen, a precursor or a large ligand, or was on Mo or a silicide.", "In all 26 whole reactions that were checked against tabulated enthalpies (of metal halides, carbonyls and RuO₄), all four methods put the way from the gaseous precursor to the film too far uphill, by a mean 1.6 to 1.9 eV a molecule (47% to 57% of the mean size). Their spread doesn't show this error, and how it's shared among the steps is unknown.", "A random 162 steps were searched again on PET-MAD alone, about three times as hard and from another seed. In rev-vdW-DF2 its top was over 0.1 eV lower (about 14% of a typical barrier) in 24, and that much higher in 11. Only 10 of the lower ones were converged saddles that lead to the products, and those were at most 0.5 eV lower.", "As a test of the program alone, VASP made r²SCAN+rVV10 single points on the same structures for 1099 steps of smaller fragments without spin. Its barriers differed from our DFT code's by a mean 0.004 eV (0.6% of their mean size), and by at most 0.03."], "outcome": "The top is a saddle that was converged on DFT's forces, with a negative curvature along its mode. DFT relaxations from its two sides gave the structures before and after it. Those could stop at 0.05 eV/Å, so either may be a shelf and no true minimum.", "top_above_the_reactants_eV": {"rev-vdW-DF2": 1.1, "r²SCAN+rVV10": 1.12, "optB88-vdW": 1.2, "RPBE": 1.01, "range": "0.19 eV, 17% of their mean size (0.10 eV without RPBE)"}, "reaction_energy_eV": {"rev-vdW-DF2": 0.17, "r²SCAN+rVV10": 0.34, "optB88-vdW": 0.19, "RPBE": -0.07, "range": "0.41 eV, 213% of their mean size (0.17 eV without RPBE)", "signs": "differ, but only by RPBE's"}, "rates": {"about": "By transition-state theory, at kT/h over the highest in free energy of the top and the two sides, with no tunnelling, diffusion or count of equivalent paths. Where two fragments meet, a constant is per site, and is to be multiplied by both coverages. The adsorbate's atoms vibrate harmonically on a rigid slab, with imaginary modes and those under 50 cm⁻¹ raised to that, which understates the entropy of what is loosely bound.", "°C": [200, 300, 400], "forward": {"rev-vdW-DF2_zero_point_change_to_the_top_eV": 0.0, "rev-vdW-DF2_prefactor_over_the_top_at_300_°C_per_s": "3.9e+13", "log10_rate_constant_per_s": {"rev-vdW-DF2": [1.8, 3.9, 5.4], "r²SCAN+rVV10": [1.6, 3.7, 5.2], "optB88-vdW": [0.7, 3.0, 4.6], "RPBE": [2.7, 4.7, 6.0], "range": [2.0, 1.7, 1.4], "range_without_RPBE": [1.1, 0.9, 0.8]}}, "backward": {"rev-vdW-DF2_zero_point_change_to_the_top_eV": -0.12, "rev-vdW-DF2_prefactor_over_the_top_at_300_°C_per_s": "4.4e+10", "log10_rate_constant_per_s": {"rev-vdW-DF2": [2.0, 3.5, 4.6], "r²SCAN+rVV10": [3.6, 4.8, 5.6], "optB88-vdW": [1.1, 2.7, 3.9], "RPBE": [0.4, 2.1, 3.4], "range": [3.2, 2.7, 2.2], "range_without_RPBE": [2.5, 2.1, 1.7]}}}, "in_rev-vdW-DF2": {"apart": {"Cu(CH3)*": "Cu to 3 Al and 2 Cu; C to 1 Al", "H*": "H to 1 Al", "Cu*": "Cu to 3 Al and 2 Cu", "CH4*": "no bond to the slab"}, "along_the_path": {"before": {"eV_against_the_top_on_the_structures_mesh": -1.33, "parting_Cu1–C2_Å": 2.13, "forming_C2–H6_Å": 2.88, "bonded": "Cu to 3 Al and 2 Cu; C to 1 Al; H to 1 Al"}, "top": {"eV_against_the_top_on_the_structures_mesh": 0.0, "parting_Cu1–C2_Å": 2.1, "forming_C2–H6_Å": 1.57, "bonded": "Cu to 3 Al and 2 Cu"}, "after": {"eV_against_the_top_on_the_structures_mesh": -0.89, "parting_Cu1–C2_Å": 3.18, "forming_C2–H6_Å": 1.1, "bonded": "Cu to 3 Al and 2 Cu"}}, "at_the_top": {"bonds_to_the_slab_Å": {"Cu1–Al(s)": [2.43, 2.46, 2.63], "Cu1–Cu(s)": [2.5, 2.58]}, "own_bonds_Å": {"Cu1–C2": 2.1, "C2–H3": 1.1, "C2–H4": 1.1, "C2–H5": 1.1, "Cu1–H6": 1.56}, "bader_charge_e": -0.78, "bader_charges_e": {"Cu1": -0.45, "C2": -0.22, "H3": 0.03, "H4": 0.02, "H5": 0.04, "H6": -0.19}, "work_function_eV": {"clean": 4.09, "with_it": 4.04}, "d_band_centre_of_the_bonded_atoms_when_clean_eV": -3.59, "largest_move_of_a_slab_atom_Å": 0.24, "wavenumbers_cm-1": "1149i 55 81 97 109 147 160 403 442 772 870 1147 1395 1410 1698 2953 3037 3060", "structure_Å": "Cu1 0.00 0.00 1.22; C2 -0.03 1.02 3.05; H3 -0.50 0.38 3.80; H4 -0.38 2.06 3.16; H5 1.06 1.01 3.17; H6 -1.12 0.83 1.93; Cu(s) -0.03 -0.07 -1.27; Al(s) 1.21 1.96 -0.04; Cu(s) -1.13 -1.93 -0.05; Al(s) 1.41 -1.70 0.22; Al(s) -2.21 0.38 0.19"}}, "notes_on_the_results": {"doubts": ["The minimum just before the top, with the reactants side by side, lies 0.23 eV below them apart, so the barrier from there is that much higher."]}, "run_times": ["a search for a fragment's poses with the learned potential PET-MAD (120 atoms): 251 s on 16 vCPUs (Intel Xeon).", "a search for a step's saddles with the learned potential PET-MAD (121 atoms): 2,417 s on 16 vCPUs (AMD EPYC).", "rev-vdW-DF2 search for a saddle and its ends in our DFT code, with the learned potential PET-MAD choosing the steps, 2 runs (121 atoms): 960 to 3,072 s each on 16 vCPUs (AMD EPYC, Intel Xeon).", "rev-vdW-DF2 relaxation of a slab in our DFT code (115 atoms): 109 s on 16 vCPUs (Intel Xeon).", "rev-vdW-DF2 single point on a slab in our DFT code, with a search for lower electronic states, 3 runs (115 to 121 atoms): 36 to 1,421 s each on 16 vCPUs (AMD EPYC, Intel Xeon).", "r²SCAN+rVV10 single point on a slab in our DFT code, with a search for lower electronic states, 2 runs (115 to 121 atoms): 228 to 387 s each on 16 vCPUs (AMD EPYC, Intel Xeon).", "optB88-vdW single point on a slab in our DFT code, with a search for lower electronic states, 2 runs (115 to 121 atoms): 73 to 135 s each on 16 vCPUs (AMD EPYC, Intel Xeon).", "RPBE single point on a slab in our DFT code, with a search for lower electronic states, 2 runs (115 to 121 atoms): 57 to 85 s each on 16 vCPUs (AMD EPYC).", "searches for saddles and their ends with a learned potential, and not DFT (121 atoms): 8 s on one shared H100.", "rev-vdW-DF2 force constants of an adsorbate by finite differences in our DFT code (121 atoms): 1,023 s on 16 vCPUs (Intel Xeon)."]}